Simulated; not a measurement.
{"formula": "Tl2PdF5", "space_group": "P4/mmm", "property": "relaxed structure and formation energy", "method": {"name": "r²SCAN", "program": "our DFT code", "known_error": "On oxides and halides in our tests, it missed measured formation enthalpies by 0.07 eV per atom and volumes by 1% on average. Its competing phases and elements may have used any of our builds. Put on one zero, their energies agreed within 0.13 meV per atom in nine of ten, but about one magnetic run in fifty ended in another state."}, "notes": ["A learned potential took the relaxation's first steps, and DFT finished it. No distortion of lower symmetry was looked for, except any that an order of spins or orbitals brings, so the crystal may be unstable against one.", "The values with spin–orbit coupling rest on a further run, with no atom moved and the spins started along c. All the others leave it out. In our tests on six compounds, our DFT code and VASP differed by 0.01 eV per atom on average in the coupling's effect on the formation energy.", "The hull is built from a list of measured and predicted phases of these elements, in the same method. Most of those were relaxed by a learned potential and then loosely by DFT, which in a few left the potential's cell as it was.", "In our tests the cohesive energies of 22 transition metals missed by 0.4 eV per atom on average, and a compound carries its elements' errors in proportion.", "Without spin–orbit coupling, which lowers free atoms of Tl, Pb, Bi and Po, the cohesive energy is too high.", "A label such as F1 counts that element's sites, in the structure's order.", "The formation energy is relative to hcp Tl, fcc Pd (ferromagnetic in r²SCAN, unlike the real metal; the moments lower that metal by about 10 meV per Pd atom) and F₂ molecules.", "Our list of phases has no other structure of this formula, so none was compared.", "Its gap is called direct or indirect in the zone of the magnetic cell, which is twice as large as the crystal's primitive cell and folds its bands.", "r²SCAN can choose the wrong magnetic order, or give one to a crystal that really has none."], "caution": "Some of these results are doubtful; see the notes after them.", "structure": {"cell": {"a": 5.997, "c": 4.242}, "sites": [["Tl", "2e", 0, 0.5, 0.5], ["Pd", "1a", 0, 0, 0], ["F", "1b", 0, 0, 0.5], ["F", "4j", 0.231, 0.231, 0]], "relaxed_in": "r²SCAN", "before_relaxation": {"source": "a calculated one from the Alexandria database", "space_group": "P4/mmm", "cell": {"a": 6.158, "c": 4.292}, "sites": [["Tl", "2e", 0, 0.5, 0.5], ["Pd", "1a", 0, 0, 0], ["F", "1b", 0, 0, 0.5], ["F", "4j", 0.2288, 0.2288, 0]]}}, "values": {"formation_energy_eV_per_atom": -1.761, "energy_above_hull_meV_per_atom": 44, "cohesive_energy_eV_per_atom": 3.34, "band_gap_eV": 1.08, "gap_is_direct": false, "least_direct_gap_eV": 1.19, "density_g_per_cm3": 6.64, "volume_Å3_per_atom": 19.07, "magnetic_order": "antiferromagnetic", "kind_of_order_is_decided_in_this_method": true, "net_moment_μB_per_formula_unit": 0.0, "formation_energy_with_spin_orbit_eV_per_atom": -1.713, "band_gap_with_spin_orbit_eV": 1.02, "dimensions_of_bonding": 3, "is_polar": false, "nearest_neighbours_Å": {"Pd–F": 1.96, "Tl–F": 3.0}, "neighbours": {"Tl": "10 F at 3.00 Å", "Pd": "6 F (4 at 1.96 and 2 at 2.12 Å) [PdF₆ octahedron]", "F1": "2 Pd at 2.12 Å (180° apart) and 4 Tl at 3.00 Å", "F2": "1 Pd at 1.96 Å and 4 Tl at 3.00 Å"}, "shortest_distances_of_other_pairs_Å": {"Tl–Pd": 3.67}, "lowest_mixture_of_other_formulas": [{"formula": "TlPdF3", "space_group": "Pm-3m", "share_of_atoms": 0.625, "formation_energy_eV_per_atom": -1.678, "structure_is_from": "the Materials Project"}, {"formula": "TlF2", "space_group": "C2/c", "share_of_atoms": 0.375, "formation_energy_eV_per_atom": -2.018, "structure_is_from": "OQMD"}], "energy_above_that_mixture_meV_per_atom": 44}, "notes_on_the_results": {"notes": ["Through its 10 F, Tl shares faces with 6 Tl and 4 Pd, and corners with 10 Tl. Through its 6 F, Pd shares faces with 8 Tl, and corners with 2 Pd (Pd–F–Pd 180°).", "The relaxed crystal is itself among the listed phases, one from Alexandria.", "Without a U, the gap in r²SCAN of a compound with moments on an open d shell can be several times too narrow."]}, "run_times": {"relaxation_and_ground_state": ["The learned potential PET-MAD, first guess at the structure, which DFT may not use (8 atoms): 18 s on 4 vCPUs (AMD EPYC).", "Our DFT code, r²SCAN single point, 11 runs: from 3 s (8 atoms, 128 k-points, light settings) to 26 s (16 atoms, 64 k-points, spin-polarised, light settings) on 4 vCPUs, summing to 1.7 min.", "Our DFT code, r²SCAN relaxation, 2 runs (8 atoms, 250 k-points): 14 s (6 steps) and 18 s (7 steps) on 4 vCPUs (Intel Xeon).", "Our DFT code, r²SCAN relaxation, 3 runs: from 10 s (8 atoms, 588 k-points, 5 steps) to 11 s (8 atoms, 250 k-points, spin-polarised, 7 steps) on 16 vCPUs (AMD EPYC), summing to 31 s.", "Our DFT code, r²SCAN single point with band energies, 2 runs (16 atoms, 5×5×5 k-mesh, spin-polarised): 6 s (bands at 39 k-points) and 7 s (bands at 38 k-points) on 16 vCPUs (AMD EPYC).", "Our DFT code, r²SCAN single point with band energies (16 atoms, 3×3×3 k-mesh, bands at 11 k-points, spin-polarised): 17 s on 4 vCPUs (Intel Xeon).", "Our DFT code, r²SCAN+SOC single point with band energies (16 atoms, 3×3×3 k-mesh, bands at 11 k-points): 21 s on 16 vCPUs (Intel Xeon).", "Together these used 28 vCPU-minutes."]}}